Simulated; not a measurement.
{"formula": "Cu2PdO4", "space_group": "P-1", "property": "lattice thermal conductivity", "of": {"temperature_K": 300}, "method": {"name": "the phonons' Boltzmann equation with three-phonon, four-phonon and isotope scattering but none by spins, and wave-like tunnelling between branches, on forces from r²SCAN", "program": "The DFT code, phono3py 4.13 and FourPhonon 1.3, with our own scripts for the force constants", "known_error": "In our test of r²SCAN near 300 K on 44 crystals that are bonded in three dimensions, it lay typically 13% above single crystals' measured values and 50% above polycrystals', and one in ten was off by a factor of 2. None of those was a metal or a magnet, or held hydrogen."}, "notes": ["The conductivity is a mean over directions, for the perfect lattice as it is at 0 K, whether or not that survives to this temperature.", "The force constants were fitted to the forces in 50 randomly displaced supercells, without the long-range forces of Born charges, for which the crystal's gap in r²SCAN is too narrow.", "The forces are those of the antiferromagnetic state that was calculated, at 0 K. Heat that the spins carry is left out, and so is their scattering of phonons. That scattering would lower the lattice's part, above all where the spins are disordered. In our test at 300 K, MnF₂, MnO and MnTe, and NiO and Fe₂O₃ with a U, came out at 0.7 to 1.4 times their measured conductivities, but Cr₂O₃ at 3.4 times.", "The strongest bonds set the cubic forces' share, which says little of a loosely held atom.", "The carriers' medians are weighted by the heat that each mode carries, and that of the free path needn't be the product of the other two. These medians follow whichever modes still carry the heat, so more scattering can raise them.", "Branches are counted from the lowest at each wavevector.", "The phonons' mesh has 1,683 wavevectors, and a listed mode's share of the heat is that of all its equivalent wavevectors together. The modes nearest Γ also stand for the longer waves that the mesh misses, so their shares, and those of the lowest frequencies, depend on the mesh.", "Tunnelling between branches is in the conductivity, and is left out of the shares of the heat and of the medians.", "The grains' walls are taken to scatter every phonon. The values by axis within one grain include tunnelling.", "The crystal is taken as perfectly ordered, and any mixing of its elements on one kind of site, as in a solid solution, would usually lower the conductivity, and greatly if their masses differ widely.", "An element's sites are numbered in the order in which the structure lists them.", "The heat capacity and the diffusivity too are the vibrations' alone.", "Wavevectors q are in the reciprocal axes of the conventional cell.", "The remaining notes are on the crystal's structure and ground state.", "r²SCAN binds monovalent Cu in oxides too weakly against divalent Cu and the metal, by about 0.1 eV for each Cu atom in our test against measurement. So it makes Cu₂O unstable against CuO and Cu, though the real one is stable.", "r²SCAN can choose the wrong magnetic order, or give one to a crystal that really has none."], "caution": "The crystal's structure or ground state is in some doubt; see the notes after the results.", "values": {"conductivity_W_per_m_K": 16, "conductivity_by_axis_W_per_m_K": {"a": 18, "b": 15, "c": 15}, "principal_conductivities_W_per_m_K": [12, 16, 19], "isotopically_pure_conductivity_W_per_m_K": 16, "conductivity_in_100_nm_grains_W_per_m_K": 9.3, "conductivity_by_axis_within_one_100_nm_grain_W_per_m_K": {"a": 11, "b": 7.7, "c": 8.4}, "frequency_below_which_heat_is_carried_in_100_nm_grains_cm-1": {"50%": 104, "90%": 225}, "percent_of_heat_by_the_lowest_three_branches_in_100_nm_grains": 70, "lattice_thermal_diffusivity_mm2_per_s": 5.0, "isochoric_heat_capacity_MJ_per_m3_K": 3.09, "heat_carriers": {"median_free_path_nm": 54, "median_speed_km_per_s": 3.0, "median_lifetime_ps": 16, "percent_of_heat_capacity_that_carries_half_the_heat": 1.2}, "frequency_below_which_heat_is_carried_cm-1": {"50%": 77, "90%": 191}, "percent_of_heat_by_frequency_cm-1": {"0 to 25": 7, "25 to 50": 22, "50 to 75": 19, "75 to 100": 18, "100 to 125": 10, "125 to 150": 6, "150 to 175": 5, "175 to 200": 4, "200 to 225": 3, "225 to 250": 2, "over 250": 4}, "percent_of_heat_by_branch": {"1": 27, "2": 29, "3": 25, "4": 3, "5": 4, "6": 3, "7 to 21": 9}, "modes_that_carry_the_most_heat": [{"branch": 2, "at": "q = (0, 1/11, 1/9)", "equivalent_wavevectors": 2, "frequency_cm-1": 27, "speed_km_per_s": 3.3, "lifetime_ps": 280, "percent_of_heat": 2.6}, {"branch": 1, "at": "q = (0, 1/11, 1/9)", "equivalent_wavevectors": 2, "frequency_cm-1": 20, "speed_km_per_s": 2.7, "lifetime_ps": 330, "percent_of_heat": 2.0}, {"branch": 3, "at": "q = (0, 1/11, 1/9)", "equivalent_wavevectors": 2, "frequency_cm-1": 51, "speed_km_per_s": 6.3, "lifetime_ps": 49, "percent_of_heat": 1.6}, {"branch": 3, "at": "q = (1/17, 0, 0)", "equivalent_wavevectors": 2, "frequency_cm-1": 38, "speed_km_per_s": 5.9, "lifetime_ps": 57, "percent_of_heat": 1.5}, {"branch": 3, "at": "q = (0, 1/11, 0)", "equivalent_wavevectors": 2, "frequency_cm-1": 41, "speed_km_per_s": 6.2, "lifetime_ps": 49, "percent_of_heat": 1.4}, {"branch": 3, "at": "q = (0, 0, 1/9)", "equivalent_wavevectors": 2, "frequency_cm-1": 45, "speed_km_per_s": 5.8, "lifetime_ps": 44, "percent_of_heat": 1.3}, {"branch": 1, "at": "q = (1/17, 0, 1/9)", "equivalent_wavevectors": 2, "frequency_cm-1": 29, "speed_km_per_s": 3.3, "lifetime_ps": 150, "percent_of_heat": 1.2}, {"branch": 3, "at": "q = (−1/17, 1/11, 1/9)", "equivalent_wavevectors": 2, "frequency_cm-1": 68, "speed_km_per_s": 6.2, "lifetime_ps": 45, "percent_of_heat": 1.1}], "heat_capacity_weighted_anharmonic_linewidth_percent_of_frequency": 1.3, "cubic_forces_at_classical_thermal_displacements_percent_of_harmonic": 16, "four_phonon_percent_of_heat_carrying_phonons_scattering": 6, "tunnelling_percent_of_conductivity": 1}, "structure": {"cell": {"a": 3.11, "b": 4.99, "c": 5.246, "alpha": 66.26, "beta": 80.75, "gamma": 85.03}, "sites": [["Cu", "2i", 0.3253, 0.3035, 0.4316], ["Pd", "1a", 0, 0, 0], ["O", "2i", 0.1136, 0.4235, 0.7422], ["O", "2i", 0.4296, 0.037, 0.2446]], "relaxed_in": "r²SCAN", "starting_structure": "a calculated one from the Alexandria database"}, "ground_state": {"method": "r²SCAN", "program": "dft", "energy_above_hull_meV_per_atom": 81, "magnetic_order": "antiferromagnetic"}, "notes_on_the_results": {"notes": ["The direction of the lowest principal value lies 33° from the normal to a and c.", "The conductivity would be 6% higher without four-phonon scattering, and 2% lower in the relaxation-time approximation.", "Our own correction for the longest sound waves, which phono3py's mesh samples poorly, gives 11% of the conductivity.", "By the fitted force constants, the lowest optical mode at Γ is 153 cm⁻¹, moving the atoms mostly along a, with 49% of its kinetic energy on Cu and 43% on Pd; and the lowest mode of the waves that double the cell, at q = (0, 1/2, 1/2), is 71 cm⁻¹, with 42% of its kinetic energy on Pd, 38% on Cu and 20% on O (12% on O1). A mode can be low because its atoms are heavy, so these shares needn't show which atom is held most loosely.", "A separate calculation of its harmonic spectrum, by frozen waves, found no imaginary mode at its own wavevectors.", "The remaining notes are on the crystal's structure and ground state.", "The crystal's relaxation began in space group C2/m with 7 atoms in the primitive cell, and didn't keep that symmetry.", "The pattern of the opposed spins is in doubt, since the order that was lowest in rougher runs seems to lack a change of structure by which the ground state gained.", "Against the structure on which the magnetic orders were first compared, the lowest one's relaxation strains the crystal by up to 11.2% and shifts atoms by up to 0.16 Å.", "Without a U, the gap in r²SCAN of a compound with moments on an open d shell can be several times too narrow."]}, "run_times": {"this_property": ["Drawing of randomly displaced supercells: 3 s on 4 vCPUs (AMD EPYC).", "r²SCAN single point, 54 runs (spin-polarised): from 63 s (84 atoms, 24 k-points) to 16 min (140 atoms, 48 k-points) on 16 vCPUs, summing to 2.7 h.", "phono3py and FourPhonon, phonon Boltzmann transport with three-phonon scattering and randomly sampled four-phonon processes, after a fit of force constants to given forces (7 atoms, 1,683 three-phonon q-points): 9.8 min on 16 vCPUs (Intel Xeon).", "Together these used 46 vCPU-hours."]}}